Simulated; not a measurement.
{"material": "amorphous SiO₂/largely crystalline HfO₂ with an oxide layer of 50% Ag and 50% Ba", "family": "dipole layers between amorphous silica and largely crystalline hafnia", "design": {"dopant": "Ag", "codopant": "Ba", "share": 50}, "added_cations_1e14_per_cm2": {"Ag": 3.63, "Ba": 3.63}, "method": "Learned potentials made this structure. NEP89 quenched the two films, and PET-MAD relaxed them, and then, with every mass set to 25 u, melted the middle of the stack at 5000 K, held it at 3200 K for 4.5 ps, cooled it to 1400 K in 9 ps and then to 100 K, and relaxed it. r²SCAN at 500 eV (PAW, Γ point, dipole correction) then relaxed it for up to 12 steps, towards 0.12 eV/Å. Atoms tagged 0 stayed where the potentials put them, and those tagged 2 moved as one body. The undoped stacks' and crystalline oxides' values were calculated beforehand in the DFT code, with the same PAW files. A threshold shift is the vacuum step of a blank, which is the same stack with a layer of HfO₂, less this stack's.", "check_against_measurements": "This method missed its check: for six elements, differences between mean shifts were 0.32 V off, where 0.25 was allowed and predicting no change gives 0.44. That supports a large change's direction, and not its size. The other quantities are unchecked. No measured shift was compared for Ag. No measured shift was compared for Ba.", "limits": "There is no silicon channel, gate metal or fixed charge, and the layer was put at the interface by hand. The potentials have no explicit long-range electrostatics. PET-MAD's energies favour large dipoles more than r²SCAN's do, so it probably exaggerates differences between layers. The slab's free faces can set its gap. The melt's height is fixed by an assumed volume for each oxide, which the added thickness mostly repeats.", "note": "This is one small glass. Its step scatters from glass to glass by 0.6 to 1.2 V, depending on the layer, so only the mean of many is a prediction. A state's shares are as the DFT code divides it among the atoms, and another division would give other shares.", "zero_of_the_shifts": "The blank only adds HfO₂ to HfO₂, which should shift nothing, yet its vacuum step lies 0.26 ± 0.05 V from that of the stack with no layer, for an unknown cause. So the zero of these shifts is unsure by about that much, and those from the blank were mostly more negative than the measured ones.", "threshold_shift_of_all_cells_V": {"mean": -1.157, "standard_error": 0.089, "cells": 121, "mean_from_the_stack_with_no_layer": -0.899}, "r2SCAN": {"vacuum_step_hafnia_less_silica_eV": -1.334, "slab_gap_eV": 3.04, "highest_filled_state_shares": {"Si": 0.01, "O": 0.49, "Hf": 0.02, "Ba": 0.02, "Ag": 0.46}, "lowest_empty_state_shares": {"Si": 0.04, "O": 0.52, "Hf": 0.07, "Ba": 0.07, "Ag": 0.3}, "threshold_shift_V": -0.271, "largest_force_left_eV_per_angstrom": 0.088, "dopants": {"Ag": {"effective_coordination_number": 2.78, "oxygen_bond_angstrom": 2.228, "share_of_its_oxygens_on_Si": 0.44, "share_of_its_oxygens_on_Hf": 0.56}, "Ba": {"effective_coordination_number": 4.72, "oxygen_bond_angstrom": 2.662, "share_of_its_oxygens_on_Si": 0.44, "share_of_its_oxygens_on_Hf": 0.5}}, "Si_O_Si_bridges": 45, "oxygens_on_one_Si": 6, "O_O_bonds": 0}, "structure_from_the_learned_potentials": {"cell_angstrom": [10.5, 10.5, 29.0], "elements": "Si Si O O Si O O Si O Si Si Si O O O O Si Si O O O O Si O O O O O Si O Si O O O O O Si O Si O Si O O O O O O O O O Si O Si Si Si Si O Si O O O O O Si Si O O O O O O Si O Hf O Hf O O O O O O O O O Hf O Hf Hf O O O O O O Hf Hf O Hf Hf O O O O O O Hf Hf O Hf Hf Hf O O Hf O Hf O O Hf O Hf O O Hf Hf O Hf O O O O O O Hf O O O O Hf O Hf O O O O Ba Ba O Ba Ag Ag O Ag Ag O O Ba", "tags": "01100001000110100010110101011010010101101011100000010111000111101101010122212111112121121221121211112112222111212221222222221211222111221122111111111111111111", "positions_angstrom": [[4.136, 7.156, 6.39], [7.023, 9.867, 11.769], [5.36, 1.607, 12.657], [8.192, 3.64, 8.708], [0.783, 10.255, 6.042], [3.46, 0.611, 9.074], [5.888, 6.121, 8.608], [4.097, 6.439, 11.803], [10.328, 5.417, 7.986], [1.398, 2.364, 6.535], [1.23, 7.497, 5.961], [5.786, 5.872, 14.419], [7.913, 8.777, 10.952], [1.045, 3.868, 6.111], [2.413, 3.129, 10.165], [9.166, 0.664, 8.907], [3.33, 0.616, 7.466], [4.938, 7.411, 9.005], [4.939, 6.579, 13.165], [4.761, 0.127, 6.927], [3.843, 0.056, 14.284], [4.81, 4.785, 15.11], [5.347, 4.935, 7.586], [3.282, 0.319, 11.724], [4.253, 4.158, 8.495], [7.919, 10.386, 12.981], [7.31, 9.97, 7.143], [1.334, 6.549, 9.961], [9.209, 7.842, 11.128], [4.71, 5.647, 6.27], [8.511, 3.487, 10.298], [0.608, 2.029, 7.916], [0.932, 1.259, 5.406], [1.036, 0.664, 10.221], [3.703, 7.352, 7.948], [3.964, 4.926, 11.222], [5.804, 9.42, 7.211], [5.069, 2.695, 10.301], [8.525, 5.367, 12.779], [8.168, 1.87, 6.761], [10.5, 1.515, 9.32], [9.794, 10.191, 6.638], [7.46, 2.713, 11.241], [5.554, 9.475, 12.469], [2.371, 8.965, 10.195], [0.265, 6.257, 5.517], [1.03, 7.616, 7.59], [5.348, 8.243, 6.143], [2.071, 10.156, 7.06], [5.714, 8.797, 8.714], [7.937, 3.423, 7.134], [9.96, 2.702, 10.321], [8.584, 0.428, 7.385], [2.561, 0.08, 10.304], [3.851, 3.73, 10.015], [1.648, 7.771, 10.988], [6.418, 3.913, 6.958], [10.377, 4.962, 6.424], [2.784, 7.264, 5.533], [4.641, 7.348, 10.58], [0.234, 8.363, 11.601], [8.692, 4.818, 11.203], [7.111, 5.256, 13.605], [0.256, 6.779, 8.755], [4.497, 0.205, 12.849], [6.257, 6.982, 15.584], [2.973, 2.084, 6.837], [9.47, 7.35, 9.577], [0.846, 8.879, 5.19], [2.593, 7.103, 12.148], [8.918, 4.305, 6.179], [6.076, 1.887, 11.21], [3.645, 0.314, 23.746], [10.264, 7.312, 22.282], [6.131, 2.063, 21.982], [8.609, 5.577, 19.64], [6.128, 5.562, 21.989], [4.862, 7.324, 20.218], [7.34, 2.334, 18.003], [7.609, 0.253, 19.491], [9.94, 2.006, 18.099], [2.532, 7.634, 19.241], [0.879, 9.06, 21.99], [7.656, 8.911, 17.708], [0.877, 5.563, 21.995], [0.814, 7.146, 18.303], [7.068, 0.58, 16.031], [2.352, 2.063, 23.374], [6.436, 0.319, 17.778], [8.893, 3.811, 23.751], [8.854, 2.068, 21.786], [10.435, 9.036, 18.279], [10.027, 0.361, 20.15], [3.607, 2.069, 21.79], [7.338, 5.375, 17.893], [10.264, 3.812, 22.279], [3.662, 1.857, 19.632], [0.94, 1.565, 13.82], [0.602, 3.822, 18.217], [8.61, 2.067, 19.659], [6.129, 9.061, 21.987], [1.402, 0.362, 16.574], [9.952, 3.797, 20.075], [3.605, 9.06, 21.793], [3.642, 3.812, 23.748], [8.851, 5.561, 21.794], [2.35, 5.561, 23.379], [3.935, 9.067, 19.638], [1.974, 2.396, 18.726], [8.758, 9.006, 19.528], [2.35, 9.061, 23.377], [0.83, 0.456, 18.405], [8.893, 0.315, 23.741], [8.892, 7.312, 23.752], [7.599, 9.06, 23.375], [10.039, 7.242, 20.119], [10.267, 0.312, 22.273], [6.452, 3.811, 23.8], [3.602, 5.561, 21.792], [7.601, 2.063, 23.371], [3.642, 7.311, 23.747], [5.017, 0.313, 22.276], [6.454, 0.314, 23.8], [1.202, 3.81, 23.806], [3.627, 5.79, 19.65], [7.599, 5.561, 23.377], [4.862, 5.68, 18.104], [6.086, 3.863, 18.473], [1.204, 0.313, 23.8], [1.202, 7.314, 23.81], [6.451, 7.313, 23.803], [4.833, 2.004, 18.001], [4.927, 0.32, 20.173], [0.804, 3.684, 16.302], [5.014, 3.812, 22.275], [8.853, 9.058, 21.792], [4.543, 3.819, 20.008], [2.534, 0.037, 19.396], [0.879, 2.064, 21.987], [5.014, 7.31, 22.276], [7.516, 7.3, 19.579], [6.425, 7.278, 17.698], [7.354, 3.867, 20.012], [1.919, 5.252, 18.801], [1.405, 7.152, 16.383], [9.651, 4.646, 13.674], [9.116, 2.334, 15.527], [1.598, 9.367, 14.621], [8.841, 6.926, 12.421], [1.23, 3.532, 12.273], [9.819, 0.628, 13.012], [6.713, 9.235, 14.875], [9.949, 5.608, 18.086], [0.248, 5.776, 15.163], [3.159, 5.95, 15.886], [5.103, 9.019, 17.985], [6.532, 0.442, 10.632], [2.945, 2.227, 15.632]]}, "structure_after_r2SCAN": {"cell_angstrom": [10.5, 10.5, 29.0], "elements": "Si Si O O Si O O Si O Si Si Si O O O O Si Si O O O O Si O O O O O Si O Si O O O O O Si O Si O Si O O O O O O O O O Si O Si Si Si Si O Si O O O O O Si Si O O O O O O Si O Hf O Hf O O O O O O O O O Hf O Hf Hf O O O O O O Hf Hf O Hf Hf O O O O O O Hf Hf O Hf Hf Hf O O Hf O Hf O O Hf O Hf O O Hf Hf O Hf O O O O O O Hf O O O O Hf O Hf O O O O Ba Ba O Ba Ag Ag O Ag Ag O O Ba", "tags": "01100001000110100010110101011010010101101011100000010111000111101101010122212111112121121221121211112112222111212221222222221211222111221122111111111111111111", "positions_angstrom": [[4.136, 7.156, 6.39], [6.972, 9.944, 11.378], [5.397, 1.616, 12.5], [8.192, 3.64, 8.708], [0.783, 10.255, 6.042], [3.46, 0.611, 9.074], [5.888, 6.121, 8.608], [4.05, 6.467, 11.788], [10.328, 5.417, 7.986], [1.398, 2.364, 6.535], [1.23, 7.497, 5.961], [6.003, 5.928, 14.259], [7.926, 8.92, 10.578], [1.045, 3.868, 6.111], [2.604, 2.934, 10.248], [9.166, 0.664, 8.907], [3.33, 0.616, 7.466], [4.938, 7.411, 9.005], [4.926, 6.532, 13.13], [4.761, 0.127, 6.927], [4.134, -0.048, 14.11], [5.286, 4.732, 15.065], [5.347, 4.935, 7.586], [3.189, 0.371, 11.73], [4.253, 4.158, 8.495], [7.781, 10.4, 12.666], [7.31, 9.97, 7.143], [1.318, 6.556, 9.97], [9.187, 7.998, 10.945], [4.71, 5.647, 6.27], [8.604, 3.538, 10.265], [0.608, 2.029, 7.916], [0.932, 1.259, 5.406], [0.999, 0.622, 10.182], [3.703, 7.352, 7.948], [3.817, 4.973, 11.211], [5.804, 9.42, 7.211], [5.349, 3.059, 10.344], [8.606, 5.54, 12.538], [8.168, 1.87, 6.761], [10.494, 1.52, 9.309], [9.794, 10.191, 6.638], [7.666, 2.743, 11.33], [5.496, 9.491, 11.954], [2.406, 8.98, 10.166], [0.265, 6.257, 5.517], [1.03, 7.616, 7.59], [5.348, 8.243, 6.143], [2.071, 10.156, 7.06], [5.714, 8.797, 8.714], [7.937, 3.423, 7.134], [10.05, 2.767, 10.271], [8.584, 0.428, 7.385], [2.533, 0.104, 10.28], [3.916, 3.755, 10.035], [1.638, 7.814, 10.95], [6.418, 3.913, 6.958], [10.377, 4.962, 6.424], [2.784, 7.264, 5.533], [4.634, 7.327, 10.564], [0.212, 8.449, 11.474], [8.747, 4.96, 10.998], [7.218, 5.295, 13.336], [0.256, 6.779, 8.755], [4.575, 0.173, 12.619], [6.519, 7.144, 15.247], [2.973, 2.084, 6.837], [9.462, 7.409, 9.451], [0.846, 8.879, 5.19], [2.578, 7.188, 12.137], [8.918, 4.305, 6.179], [6.222, 2.026, 11.146], [4.178, 0.596, 23.129], [10.798, 7.593, 21.666], [6.664, 2.344, 21.366], [9.129, 5.816, 19.032], [6.662, 5.843, 21.373], [5.393, 7.628, 19.566], [7.828, 2.616, 17.415], [8.134, 0.555, 18.93], [10.456, 2.31, 17.437], [3.018, 7.909, 18.644], [1.413, 9.342, 21.374], [8.084, 9.194, 17.192], [1.41, 5.844, 21.379], [1.282, 7.418, 17.739], [7.286, 0.851, 15.49], [2.885, 2.344, 22.758], [6.849, 0.568, 17.295], [9.427, 4.093, 23.134], [9.387, 2.349, 21.17], [10.922, 9.341, 17.676], [10.536, 0.664, 19.554], [4.14, 2.351, 21.174], [7.808, 5.671, 17.354], [10.798, 4.094, 21.663], [4.144, 2.146, 19.073], [0.717, 1.589, 13.61], [1.145, 4.092, 17.505], [9.136, 2.371, 19.044], [6.663, 9.343, 21.37], [2.157, 0.597, 16.149], [10.481, 4.072, 19.456], [4.139, 9.342, 21.177], [4.176, 4.093, 23.132], [9.385, 5.843, 21.178], [2.884, 5.842, 22.762], [4.364, 9.366, 19.057], [2.481, 2.694, 18.155], [9.265, 9.305, 18.929], [2.884, 9.342, 22.761], [1.36, 0.772, 17.849], [9.427, 0.596, 23.124], [9.425, 7.594, 23.136], [8.133, 9.342, 22.758], [10.559, 7.507, 19.505], [10.801, 0.594, 21.657], [6.985, 4.092, 23.184], [4.135, 5.843, 21.176], [8.135, 2.344, 22.754], [4.175, 7.593, 23.131], [5.551, 0.594, 21.66], [6.988, 0.596, 23.184], [1.735, 4.092, 23.19], [4.086, 6.077, 19.073], [8.133, 5.842, 22.761], [5.32, 5.946, 17.569], [6.56, 4.145, 17.876], [1.738, 0.595, 23.184], [1.735, 7.596, 23.194], [6.985, 7.594, 23.186], [5.313, 2.263, 17.442], [5.444, 0.599, 19.548], [1.607, 4.013, 15.635], [5.547, 4.093, 21.658], [9.387, 9.34, 21.176], [5.052, 4.094, 19.422], [2.986, 0.357, 18.97], [1.413, 2.345, 21.37], [5.548, 7.591, 21.66], [8.05, 7.568, 19.055], [6.814, 7.558, 17.333], [7.859, 4.132, 19.416], [2.382, 5.531, 18.246], [1.76, 7.43, 15.819], [9.795, 4.897, 13.4], [9.195, 2.639, 15.035], [1.7, 9.634, 14.256], [8.715, 7.123, 12.219], [1.366, 3.549, 12.311], [9.671, 0.627, 12.726], [6.922, 9.322, 14.545], [10.437, 5.838, 17.447], [0.488, 6.135, 14.676], [3.395, 5.901, 15.542], [5.518, 9.337, 17.42], [6.564, 0.658, 10.348], [3.804, 2.346, 15.231]]}, "run_times": ["melt and quench of 2 cells with the learned potential PET-MAD, 64 runs (158 atoms): 1,926 to 5,491 s each on 4 vCPUs (AMD EPYC, Intel Xeon).", "r²SCAN relaxation, 122 runs (158 atoms): 113 to 1,238 s each on 16 vCPUs (AMD EPYC, Intel Xeon).", "HSE06 single point, 3 runs (158 atoms): 436 to 869 s each on 16 vCPUs (AMD EPYC, Intel Xeon)."]}